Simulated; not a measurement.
{"formula": "Sc2NbGa3", "space_group": "Cmmm", "property": "magnetic moments under pressure", "method": {"name": "r²SCAN, from cells of slightly less and more volume with the shape and atoms relaxed, at 0 K", "program": "dft", "known_error": "In our tests of r²SCAN on three strongly magnetic metals, the net moment's fall with pressure was within 12% of the measured one in two of them, but three times too small in YFe₂, and in 29 crystals whose d ln m/d ln V was 1 or more, another meta-GGA found no magnetic order in half, and typically differed by a factor of two in the rest."}, "caution": "The crystal's structure or ground state is in some doubt; see the notes after the results.", "values": {"log_moment_slope_with_log_volume": 4.31, "hydrostatic_bulk_modulus_GPa": 101}, "structure": {"cell": {"a": 4.204, "b": 12.568, "c": 3.991}, "sites": [["Sc", "4i", 0, 0.3352, 0], ["Nb", "2a", 0, 0, 0], ["Ga", "2c", 0.5, 0, 0.5], ["Ga", "4j", 0, 0.1621, 0.5]], "relaxed_in": "r²SCAN", "starting_structure": "a calculated one from the Alexandria database"}, "ground_state": {"method": "r²SCAN", "program": "dft", "energy_above_hull_meV_per_atom": 122, "magnetic_order": "antiferromagnetic"}, "notes_on_the_results": {"notes": ["With 2% less and more volume (steps of 0.02 in ln V), and the shape and atoms relaxed, in the same magnetic order, the pressure changes by +2.11 and −1.94 GPa, which is a bulk modulus of 101 GPa. Each 1% of volume changes a by 0.37%, b by 0.34% and c by 0.29%.", "The integral of the spin density's size, which is 0.10 μB per atom, changes by −8.63% when squeezed and by +8.60% when stretched, so d ln m/d ln V is 4.31.", "The remaining notes are on the crystal's structure and ground state.", "Only some starts reach its moments, and DFT often gives such a metal moments that the real one lacks, so this one's may not be real."]}, "run_times": {"this_property": ["r²SCAN relaxation in a fixed cell, 6 runs (12 atoms, 432 k-points, spin-polarised): from 10 s (1 step) to 33 s (3 steps) on 16 vCPUs, summing to 2.4 min."]}}